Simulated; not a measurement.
{"formula": "Rb2Sc2Sb2O", "space_group": "I4/mmm", "property": "refractive index and optical absorption", "method": {"name": "r²SCAN+rVV10 by independent particles, moved to HSE06's gap, without excitons, local fields, phonons or spin–orbit coupling", "program": "dft"}, "notes": ["Coordinates of k are in the reciprocal axes of the conventional cell."], "caution": "Some of these results are doubtful; see the notes after them.", "values": {"refractive_index_at_589_nm": null, "onset_of_direct_absorption_at_1_per_μm_eV": null}, "structure": {"cell": {"a": 4.508, "c": 18.778}, "sites": [["Rb", "4e", 0, 0, 0.1827], ["Sc", "4c", 0, 0.5, 0], ["Sb", "4e", 0, 0, 0.3949], ["O", "2a", 0, 0, 0]], "relaxed_in": "r²SCAN+rVV10", "starting_structure": "a calculated one from the Alexandria database"}, "ground_state": {"method": "r²SCAN+rVV10", "program": "dft", "energy_above_hull_meV_per_atom": 38, "magnetic_order": "none"}, "notes_on_the_results": {"notes": ["The unshifted direct gap is under 0.15 eV. The dipoles grow as one over that gap, and a shift doesn't shrink them, so the absorption near the edge can be far too high. So none of the figures in these notes is given as a value.", "Optical spectrum by independent particles, in the DFT code with r²SCAN+rVV10, without excitons, local fields, phonons or spin–orbit coupling. Every transition is moved up by 0.43 eV, which makes the least direct gap 0.51 eV, as in HSE06. That is also its band gap.", "The transition across r²SCAN+rVV10's least direct gap, at the zone-boundary point k = (0, 0, 1), is weak: its Kane energy 2|p|²/m is 0.98 eV, as a mean over polarisations (1.5 across c and 0.00 along c). That is summed over the 2 transitions within about 0.03 eV of the lowest. The first one at that point whose mean Kane energy is 1 eV or more lies 0.85 eV higher. But absorption is strong just above that gap, from transitions at other k-points, so this one doesn't describe the edge, which is given no Kane energy.", "Averaged over polarisations, absorption reaches 1 per μm (10⁴ cm⁻¹) at 0.51 eV, which is at the band gap of 0.51 eV, and 10 per μm at 0.55 eV. At 589 nm (2.10 eV) it is 18 per μm.", "Some polarisation reaches 1 per μm at 0.51 eV, and at 1.33 eV all of them do, a spread of 0.82 eV. By axis, it is first reached at 0.51 eV across c and 1.33 eV along c.", "Up to 8 eV, the mean ε₂, smoothed by 0.1 eV, has peaks of 10 at 0.6 eV, 11 at 4.4 eV, 5.7 at 5.6 eV and 5.3 at 6.5 eV.", "With the ions held, the mean permittivity is 12.95 in the static limit, for a long-wave index of 3.60 and a birefringence of 1.018. At 589 nm the mean refractive index is 2.97 (2.99 across c and 2.93 along c), with a birefringence of 0.062. That photon's energy lies above the direct gap, so the index there is the real part of a complex one, and can change fast with the wavelength. The mean index rises by 0.0801 from 656 to 486 nm, for an Abbe number of 24.5, which doesn't count, since the crystal absorbs at or near those wavelengths.", "Sunlight (AM1.5G) offers 66.5 mA/cm² above the band gap of 0.51 eV, of which a film 500 nm thick on a mirror, with no reflection at its front, absorbs 66.5. With only the radiative loss of a perfect absorber with that gap, the film's efficiency would be 15.3%.", "The shift exceeds the gap that it corrects, so the strength of the absorption near the edge is uncertain. If p, d or f levels of Sb form a band edge, spin–orbit coupling mixes them, which can brighten a weak or forbidden transition, though not one that parity forbids, and can shrink the spread between polarisations.", "The remaining notes are on the crystal's structure and ground state.", "In r²SCAN+rVV10, a gap as narrow as this crystal's is often half the real one, or less."], "on_the_method": {"known_error": "Our tests don't cover a spectrum that fails its checks."}}, "run_times": {"this_property": ["HSE06 single point with band energies, 10 runs (7 atoms, 72 k-points): from 15 s (bands at 6 k-points) to 41 s (bands at 3 k-points) on 16 vCPUs, summing to 3.9 min.", "r²SCAN+rVV10 single point with independent-particle optics (7 atoms, 400 k-points, 200-point k-mesh for the optics, 83 bands, k·p interpolation between the k-points): 58 s on 4 vCPUs (Intel Xeon).", "r²SCAN+rVV10 single point with independent-particle optics (7 atoms, 400 k-points, 1 k-point for the optics, 20 empty bands): 40 s on 4 vCPUs (Intel Xeon).", "Together these used 69 vCPU-minutes."]}}